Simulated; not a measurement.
{"material": "amorphous Hf₉₅La₅ oxide", "nominal_atomic_percent": {"Hf": 31.93, "La": 1.68, "O": 66.39}, "how_its_cells_were_made": "The learned potential PET-MAD-S 1.6 cooled 6 melts of about 101 atoms (starting temperature 4300 to 4500 K) at 95 to 99 K/ps, with its pressure corrected to DFT's, to 45% of their starting temperature, and then to 300 K in a few ps. VASP, in r²SCAN+rVV10 without spin, then relaxed each glass's atoms and volume at 0 K. Springs kept the hot anions from pairing. So fast a quench leaves more disorder than a real glass has, and the composition may really crystallise or unmix.", "cell": "Number 5 of 6. One cell's values scatter about the glass's.", "atoms_in_the_cell": {"Hf": 33, "O": 66}, "structure": {"method": "A learned potential's quench, last relaxed in r²SCAN+rVV10 by our DFT code.", "cubic_cell_side_angstrom": 10.756, "positions_angstrom": {"Hf": [[6.37, 7.75, 0.05], [1.64, 2.69, 8.58], [4.52, 10.69, 0.24], [6.2, 9.01, 5.5], [5.49, 5.98, 4.99], [2.92, 0.36, 3.8], [2.17, 9.37, 9.19], [3.3, 6.54, 7.3], [7.01, 0.32, 8.6], [0.52, 3.12, 3.41], [6.91, 3.38, 7.24], [8.95, 6.33, 1.8], [2.73, 3.45, 1.07], [4.15, 0.95, 7.14], [10.56, 4.72, 6.98], [4.31, 8.54, 2.61], [8.7, 8.34, 8.13], [3.44, 3.42, 4.75], [8.06, 5.38, 9.49], [9.39, 1.33, 6.67], [7.91, 10.16, 1.0], [6.03, 4.76, 2.04], [5.24, 2.98, 10.12], [1.04, 8.77, 2.24], [9.32, 7.67, 5.09], [6.3, 1.41, 4.23], [3.44, 6.55, 0.1], [0.29, 0.74, 0.84], [0.4, 6.03, 10.22], [8.34, 2.48, 1.84], [1.19, 9.47, 6.16], [8.55, 4.6, 4.53], [9.39, 10.54, 3.86]], "O": [[10.7, 7.22, 1.23], [2.66, 7.69, 1.71], [1.01, 1.41, 9.88], [4.07, 1.88, 0.76], [4.97, 7.47, 6.35], [7.93, 0.57, 5.2], [8.71, 4.34, 7.99], [7.12, 5.86, 0.61], [9.04, 1.15, 0.4], [7.69, 8.01, 6.48], [1.49, 5.77, 6.87], [8.44, 2.94, 5.78], [9.85, 1.65, 3.07], [8.03, 8.98, 4.19], [2.64, 8.99, 3.87], [6.79, 3.28, 0.77], [0.95, 10.3, 7.93], [4.48, 4.58, 0.72], [4.3, 1.95, 3.65], [5.52, 7.77, 3.98], [6.34, 4.32, 8.99], [7.22, 5.82, 3.35], [2.34, 4.06, 3.06], [0.1, 2.62, 7.19], [9.72, 6.75, 8.92], [6.28, 0.8, 10.49], [3.94, 5.06, 5.96], [3.59, 0.18, 9.01], [6.84, 4.88, 5.86], [0.94, 2.6, 1.41], [4.2, 8.69, 10.3], [1.85, 2.05, 4.46], [9.68, 6.36, 3.63], [2.92, 10.74, 5.84], [4.74, 4.7, 3.6], [5.51, 2.28, 5.9], [3.22, 3.3, 9.68], [7.15, 7.12, 9.02], [9.78, 9.91, 1.85], [2.97, 2.54, 6.94], [7.61, 9.44, 9.79], [1.27, 9.74, 0.29], [5.26, 10.39, 4.29], [7.01, 3.16, 3.33], [10.33, 8.31, 6.73], [0.0, 8.83, 4.13], [4.11, 6.16, 9.04], [1.23, 0.1, 2.65], [10.61, 4.11, 4.97], [8.04, 1.91, 8.12], [5.54, 1.97, 8.36], [0.67, 4.42, 8.97], [9.19, 5.89, 6.03], [9.34, 4.1, 2.57], [10.59, 0.22, 5.46], [5.82, 10.31, 7.13], [7.49, 0.67, 2.56], [3.71, 10.39, 2.01], [5.93, 9.46, 1.28], [1.95, 5.22, 0.5], [8.75, 10.35, 7.74], [5.05, 6.93, 1.42], [9.48, 5.09, 0.2], [2.54, 8.42, 7.33], [1.81, 7.4, 9.72], [8.03, 8.08, 1.19]]}}, "density": {"method": "The volume that VASP's r²SCAN+rVV10 gave after the learned potential's quench.", "known_error": "It was 4% from the measured density (root mean square) in 45 oxide glasses and dense films.", "g_per_cm3": 9.27}, "thermal_conductivity": {"method": "Calculated by the harmonic theory of Allen and Feldman, in r²SCAN+rVV10 without spin, by our plane-wave PAW DFT code. That relaxed the cell's atoms again at its volume, to 0.003 eV/Å, and found its force constants by perturbation theory, at 500 eV and Γ. They were interpolated to 4×4×4 wavevectors, with the long-ranged forces of the Born charges. A mode's diffusivity sums its couplings to the others by the heat flux, and we gave that sum's delta function a Gaussian's standard deviation of 1.1 meV, which is four spacings of the lower half of the modes. The modes have Bose–Einstein statistics, and the structure is frozen at every temperature. Anharmonicity, the long free paths of sound waves, any electrons' heat and a film's interfaces are left out.", "known_error": "It usually reads low, and it failed its check on films. For about 55 bulk oxide glasses at room temperature, it gave a median 0.8 of the measured value, and 0.65 to 1.1 for eight in ten. About a quarter of those were measured as diffusivities, which we multiplied by our own heat capacities. For 19 oxide and nitride films the median was 0.8 too, but that range was 0.5 to 1.6, and it predicted the changes between one laboratory's films no better than assuming none. In–Zn and In–Ga–Zn oxides read 0.45 to 0.75, and no oxide of Hf or Zr could be checked. Other temperatures are nearly unchecked, and the cold values can be much lower still, as Si₃N₄'s was at 100 K.", "at_300_k_w_per_m_k": 0.818, "along_x_y_and_z_at_300_k_w_per_m_k": [0.785, 0.855, 0.815], "by_temperature_w_per_m_k": {"100 K": 0.402, "150 K": 0.552, "200 K": 0.669, "250 K": 0.756, "300 K": 0.818, "400 K": 0.897, "500 K": 0.941, "600 K": 0.967}}, "dielectric_response": {"method": "Perturbation theory in r²SCAN+rVV10 by our DFT code, on a shifted 2×2×2 mesh, with the ions' part from the harmonic modes at Γ. One soft mode can dominate that part in a cell.", "known_error": "These weren't themselves checked against measurements. In 356 oxide cells both constants were a median 2% above those of a method in VASP, whose static constant erred by about 25% against measured oxides. That one was 1.6 to 1.8 times too high for five of nine films with much La or Zr, and only 0.4 to 0.6 of the four highest measured constants, those of Nb₂O₅, SrTa₂O₆, LaLuO₃ and a bismuth borate.", "electronic_dielectric_constant": 4.31, "static_dielectric_constant": 23.3, "mean_born_charges_e": {"Hf": 4.96, "O": -2.48}}, "run_times": ["r²SCAN+rVV10 relaxation, perturbation theory with a field and Allen–Feldman sums in our DFT code (99 atoms): 868 s on 16 vCPUs (AMD EPYC)."]}